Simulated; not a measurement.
{"formula": "Y3Mg3PdPt2", "space_group": "P-62m", "property": "plasma frequency and Fermi velocity", "method": {"name": "r²SCAN", "program": "The DFT code and BoltzTraP2 26.3.1", "known_error": "In our tests on 28 metals, its plasma frequencies missed the measured ones by 13% in the median and were mostly too high, most of all in the magnets Fe and FeSn, at 1.7 and 2.6 times the measured."}, "notes": ["BoltzTraP2 interpolated the bands from 612 irreducible k-points. The sums over the Fermi surface are at 300 K, without spin–orbit coupling. The plasma frequency is Drude's, unscreened. All electrons are taken to have one mean free path λ, which isn't calculated. Correlations that make electrons heavier are left out."], "values": {"plasma_frequency_eV": 3.34, "rms_fermi_velocity_1e5_m_per_s": 3.13, "resistivity_times_mean_free_path_1e-16_ohm_m2": 16.0, "lowest_plasma_frequency_eV": 2.74, "highest_plasma_frequency_eV": 4.29, "resistivity_times_mean_free_path_along_best_axis_1e-16_ohm_m2": 9.61, "resistivity_times_mean_free_path_along_worst_axis_1e-16_ohm_m2": 23.9}, "structure": {"cell": {"a": 7.43, "c": 4.013}, "sites": [["Y", "3f", 0.415, 0, 0], ["Mg", "3g", 0.7548, 0, 0.5], ["Pd", "1a", 0, 0, 0], ["Pt", "2d", "1/3", "2/3", 0.5]], "relaxed_in": "r²SCAN", "starting_structure": "a calculated one from the Open Quantum Materials Database"}, "ground_state": {"method": "r²SCAN", "program": "dft", "energy_above_hull_meV_per_atom": 2, "magnetic_order": "none"}, "notes_on_the_results": {"notes": ["The plasma frequency is 2.74 eV in the ab plane and 4.29 along c, with a root mean square of 3.34. On their own k-mesh, these sums have 0.93 states per eV and atom at the Fermi level.", "The resistivity times λ is 23.9 × 10⁻¹⁶ Ω m² in the ab plane and 9.61 along c, with a harmonic mean of 16.0."]}, "run_times": {"this_property": ["r²SCAN single point with band energies, 2 runs (9 atoms, 270 k-points): 24 s (bands at 56 k-points) and 29 s (bands at 108 k-points) on 4 vCPUs (AMD EPYC).", "r²SCAN single point with band energies, 5 runs (9 atoms, 270 k-points): from 19 s (bands at 240 k-points) to 29 s (bands at 320 k-points) on 16 vCPUs (AMD EPYC), summing to 2.0 min.", "BoltzTraP2, band interpolation and Boltzmann transport, 4 runs (9 atoms, 7 bands): from 6 s (56 irreducible k-points) to 11 s (612 irreducible k-points) on 4 vCPUs (AMD EPYC), summing to 30 s.", "Together these used 38 vCPU-minutes."]}}